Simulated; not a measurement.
{"formula": "CaSc2O4", "space_group": "Fd-3m", "property": "point defect", "of": {"defect": "interstitial Ca"}, "method": {"name": "r²SCAN supercell at one k-point, searched from several starting structures in PBEsol, relaxed in VASP, given its energies by single points in our DFT code, corrected for its size, and set against HSE06's band edges", "program": "VASP 6.6.1 for the supercells' structures, with our DFT code for their energies, our DFT code for the band edges and the permittivity, and pydefect 0.10.1 for the correction", "known_error": "This sort of defect wasn't checked systematically, but donors' levels deeper than 0.1 eV were 0.4 eV from measured ones on average, and anion vacancies' 0.6 eV; formation energies were 0.5 eV off for Schottky and Frenkel pairs, nearly all in halides, and a like calculation of neutral oxygen vacancies was 0.8 eV off. All those tests but the oxygen vacancies' had VASP's energies for the supercells, and not our DFT code's. The cells weren't relaxed again in our DFT code, which would usually change the energies only slightly."}, "notes": ["Charges from +2 to 0 were calculated, in a supercell of 84 atoms whose images lie 11.1 Å apart. There, at one mean-value k-point, away from Γ, VASP relaxed seven defect structures with PBEsol, and then, with r²SCAN, the best at each charge that the defect held. A relaxation stops, often at its first step in the second functional, once it is predicted to gain under 4 meV more in the first or 8 meV in the second, and that gain is counted. One that runs out of steps may have up to 50 meV left. The size correction (after Kumagai and Oba) uses a static permittivity of 16.3.", "Only its likeliest places were calculated, so a lower one may have been missed. Only the nearest neighbours are listed, so longer bonds may be left out. HSE06 often makes so wide a gap too narrow, by a few tenths of an eV or, in the widest, by over 2 eV, so levels may lie further from one edge or both than is given, and one just inside the true gap may be missed. The edges' error also passes into the formation energies of charged states, and of those with a shallow or localised carrier.", "The remaining notes are on the crystal's structure and ground state.", "The gap in r²SCAN is typically 20 to 30% too narrow, by our tests."], "caution": "Some of these results are doubtful; see the notes after them.", "values": {"host_band_gap_eV": 5.57, "stable_charges": [2, 1], "further_charges_may_be_stable": true, "transition_levels": [{"charges": "+2/+1", "above_valence_band_eV": null, "below_conduction_band_eV": null}], "formation_energy_with_fermi_level_at_valence_band_top_eV": {"+2": -6.9, "+1": null}, "formation_energy_with_fermi_level_in_mid_gap_eV": -1.33, "growth_for_these_energies": {"favours_the_defect": "most", "chemical_potentials_from_elements_at_0_K_eV": {"Ca": -0.01}, "in_equilibrium_with": ["the phases into which the crystal would decompose, in its place", "elemental Sc", "solid CaO from the Materials Project", "solid Sc₂O₃ from the Materials Project"]}, "opposite_growth": {"chemical_potentials_from_elements_at_0_K_eV": {"Ca": -5.34}, "in_equilibrium_with": ["the phases into which the crystal would decompose, in its place", "O₂ gas at 1000 K and 1 bar", "solid CaO from the Materials Project"], "adds_to_formation_energy_eV": 5.33}, "unpaired_electrons": {"+2": 0, "+1": 1}}, "structure": {"origin_choice": 2, "cell": {"a": 9.068}, "sites": [["Ca", "8a", 0.125, 0.125, 0.125], ["Sc", "16d", 0.5, 0.5, 0.5], ["O", "32e", 0.2662, 0.2662, 0.2662]], "relaxed_in": "r²SCAN", "starting_structure": "a calculated one from the Open Quantum Materials Database"}, "ground_state": {"method": "r²SCAN", "program": "our DFT code", "energy_above_hull_meV_per_atom": 25, "magnetic_order": "none"}, "notes_on_the_results": {"notes": ["Aligned by the mean electrostatic potential, HSE06's valence-band top lies 0.70 eV below r²SCAN's, and its conduction-band bottom 0.55 eV above r²SCAN's, whose gap is 4.32 eV with the supercell's settings. Unless it is said below, a deep level stays put while those edges move, so its depth changes by that edge's shift.", "The formation energies and levels are from single points in our DFT code with r²SCAN, at the same k-point, on the structures that VASP relaxed: the perfect cell's and the defect's at a charge of +2, and also as the trapped electron distorts it. The elements' energies are our DFT code's too, as the chemical potentials are. The structures, the spins, the orbitals that decide which states count, the band masses and the relaxation that follows a capture are VASP's. So are r²SCAN's own gap and band edges above.", "It isn't known whether the defect can turn negative.", "At a charge of +2, it has 6 O at 2.30 to 2.36 Å, and 2 Ca atoms have moved 1.4 to 1.5 Å away from it. At a charge of +1 the defect has the localised electron. 30% of its orbital is on one Sc, with 25% in all on three more Sc nearby. The first Sc's 6 bonds to O, of 2.08 to 2.17 Å, lengthen by between 0.00 and 0.07 Å.", "These energies put the crystal 8 meV per atom above its competing phases of other formulas, which is within the functional's error, so it is taken as level with them, which narrows the chemical potentials' range or fixes them. From its element at 0 K, whatever else that would form, it costs 0.01 eV less.", "The following capture's numbers are only for information, and aren't settled, since the energy of one of its two charges isn't. At a charge of +1 the defect can capture a hole from the valence-band top, which frees 5.26 eV. The atoms then move, by 1.0 amu^½ Å in mass-weighted distance, and give 0.71 eV to phonons, so the emission peaks at 4.55 eV. Of that relaxation, 0.37 eV is the correction for the cell's size, mostly for the ions' polarisation beyond it. The motion and its forces are only those within the cell. By the forces that set off that motion, the phonons' mean energy is 65 meV, and so the Huang–Rhys factor is 11. That makes the band 0.51 eV wide at half its height in the cold, and 0.55 eV at 300 K. The two states' parabolas cross 7.3 eV up, which is the classical barrier to capture without light. Any error in HSE06's gap passes into these energies.", "At a charge of +1 the electron is loosely trapped. In our tests such ones came out up to 1.1 eV deeper than in HSE06, so that charge's energy and levels aren't settled. Whether a charge more negative than +1 is stable isn't known, since that turns on an energy that this method can't give.", "These numbers aren't settled, and are only for information. With the Fermi level at the valence-band top, the formation energy came out at −1.63 eV at a charge of +1 and 3.89 eV or less at 0. A bound isn't a run's energy, but that of the next charge with a weakly bound carrier added. A localised carrier's energy is from an orbital of the distorted cell without it, and moves with its band edge from r²SCAN to HSE06. Counted from the valence-band top, the runs put the level (+2/+1) at 5.26 eV.", "O₂ is taken as no richer than at 1000 K and 1 bar, and all else is at 0 K. With the Fermi level less than 3.45 eV above the valence-band top its energy is below zero, so it would form until it had pushed the Fermi level back.", "The remaining notes are on the crystal's structure and ground state.", "The crystal lies 25 meV per atom above another structure of this formula, a measured one (COD 1528585) in space group Pnma."]}, "run_times": {"this_property": ["Our DFT code, r²SCAN single point (14 atoms, 4×4×4 k-mesh): 6 s on 4 vCPUs (Intel Xeon).", "Our DFT code, HSE06 single point with band energies (14 atoms, 3×3×3 k-mesh, bands at 1 k-point): 11 s on 16 vCPUs (Intel Xeon).", "Our DFT code, r²SCAN single point with band energies (14 atoms, 5×5×5 k-mesh, bands at 4 k-points): 6 s on 4 vCPUs (Intel Xeon).", "Our DFT code, r²SCAN DFPT Γ-point phonons, permittivity and Born charges with their ground state (14 atoms, 4×4×4 k-mesh, further k-points of its own for the field's response): 21 s on 16 vCPUs (AMD EPYC).", "pydefect, finite-size charge corrections, 11 runs: 2 to 4 s each on 4 vCPUs, summing to 24 s.", "Our DFT code, r²SCAN single point, 3 runs (1 k-point): from 22 s (85 atoms, charged cell) to 31 s (84 atoms) on 4 vCPUs (Intel Xeon), summing to 75 s.", "Our DFT code, r²SCAN single point with band energies (14 atoms, 5×5×5 k-mesh, bands at 16 k-points): 6 s on 4 vCPUs (Intel Xeon).", "Its runs, timed or not, include those on the perfect crystal, and any on an element, but not those behind its hull of competing phases."]}}